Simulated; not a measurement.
{"formula": "Cs2LiLa(BO3)2", "space_group": "Pbcm", "property": "electric field gradients and quadrupole couplings", "method": {"name": "r²SCAN", "program": "dft", "known_error": "In our tests on 74 crystals, 83 quadrupole couplings of various elements lay typically 10% from the measured ones, and within 25% four times in five, though small ones can be far off."}, "notes": ["The gradients are for atoms at rest. Vzz is the tensor's principal value of largest size. A coupling is the size of eQVzz/h, for the isotope's tabulated quadrupole moment Q (Stone, IAEA, INDC(NDS)-0833, 2021). A site's number counts its element's sites in the structure's order.", "The remaining notes are on the crystal's structure and ground state.", "The gap in r²SCAN is typically 20 to 30% too narrow, by our tests."], "caution": "Some of these results are doubtful; see the notes after them.", "structure": {"cell": {"a": 7.301, "b": 10.066, "c": 10.416}, "sites": [["Cs", "8e", 0.2253, 0.0763, 0.0533], ["Li", "4d", 0.055, 0.3373, 0.25], ["La", "4d", 0.3561, 0.7253, 0.25], ["B", "4c", 0.8169, 0.25, 0], ["B", "4d", 0.3434, 0.4289, 0.25], ["O", "4c", 0.626, 0.25, 0], ["O", "4d", 0.191, 0.51, 0.25], ["O", "4d", 0.3194, 0.2924, 0.25], ["O", "4d", 0.484, 0.9839, 0.25], ["O", "8e", 0.094, 0.7115, 0.6101]], "relaxed_in": "r²SCAN", "starting_structure": "a measured one from the Crystallography Open Database"}, "values": {"sites": {"Cs": {"Vzz_1e21_V_per_m2": 8.31, "asymmetry": 0.73, "isotope": "133Cs", "quadrupole_coupling_size_MHz": 0.689, "highest_NQR_line_MHz": 0.139}, "Li": {"Vzz_1e21_V_per_m2": 0.113, "asymmetry": 0.43, "isotope": "7Li", "quadrupole_coupling_size_MHz": 0.11, "highest_NQR_line_MHz": 0.056}, "La": {"Vzz_1e21_V_per_m2": -17.2, "asymmetry": 0.31, "isotope": "139La", "quadrupole_coupling_size_MHz": 85.8, "highest_NQR_line_MHz": 18.2}, "B1": {"Vzz_1e21_V_per_m2": 2.56, "asymmetry": 0.05, "Vzz_axis": "at 90° to its shortest bond (to O)", "isotope": "11B", "quadrupole_coupling_size_MHz": 2.51, "highest_NQR_line_MHz": 1.26}, "B2": {"Vzz_1e21_V_per_m2": 2.6, "asymmetry": 0.06, "Vzz_axis": "along c", "isotope": "11B", "quadrupole_coupling_size_MHz": 2.55, "highest_NQR_line_MHz": 1.28}, "O1": {"Vzz_1e21_V_per_m2": -5.31, "asymmetry": 0.36, "isotope": "17O", "quadrupole_coupling_size_MHz": 3.28, "highest_NQR_line_MHz": 0.962}, "O2": {"Vzz_1e21_V_per_m2": -4.76, "asymmetry": 0.57, "isotope": "17O", "quadrupole_coupling_size_MHz": 2.95, "highest_NQR_line_MHz": 0.837}, "O3": {"Vzz_1e21_V_per_m2": -4.96, "asymmetry": 0.68, "isotope": "17O", "quadrupole_coupling_size_MHz": 3.07, "highest_NQR_line_MHz": 0.856}, "O4": {"Vzz_1e21_V_per_m2": -3.24, "asymmetry": 0.95, "isotope": "17O", "quadrupole_coupling_size_MHz": 2.0, "highest_NQR_line_MHz": 0.534}, "O5": {"Vzz_1e21_V_per_m2": -5.22, "asymmetry": 0.76, "isotope": "17O", "quadrupole_coupling_size_MHz": 3.23, "highest_NQR_line_MHz": 0.89}}}, "ground_state": {"method": "r²SCAN", "program": "dft", "energy_above_hull_meV_per_atom": 0, "magnetic_order": "none"}, "notes_on_the_results": {"notes": ["By Löwdin's projections, B1's p orbital along the axis of Vzz holds 0.58 electrons, and the two across it 0.65 each on average; B2's p orbital along the axis of Vzz holds 0.59 electrons, and the two across it 0.66 each on average. These counts move charge from anions to cations, so they compare only between sites with like neighbours, and to about 0.03 electron. In our tests an imbalance of under 0.2 electron followed the gradient poorly.", "Where the asymmetry is near 1, Vzz's sign and axis say little."]}, "run_times": {"this_property": ["r²SCAN single point with electric field gradients (48 atoms, 54 k-points): 19 s on 16 vCPUs (AMD EPYC).", "r²SCAN single point (48 atoms, 54 k-points): 30 s on 16 vCPUs (AMD EPYC).", "Together these used 13 vCPU-minutes."]}}